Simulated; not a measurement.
{"series": "Sb on Ga's site in ordered InGaZnO4, at each charge, as a scatterer of heat", "what_changes": "the charge", "about": "These values are gathered from the members' own records, and the series may have further members that aren't given here. A pair of members is compared in the methods that have both. The methods disagree on it if two put it in opposite orders, each by more than any stated margin, and it's otherwise too close to tell if one is within that margin. Signs are counted likewise. A percentage is null where the mean size is within the margin. Agreement between methods doesn't show that they're right.", "quantities": [{"quantity": "the thermal resistivity that 1e20 defects per cm³ add at 300 K, in m K/kW", "methods_and_checks": ["Each value is from VASP's force constants in that method, our T-matrix for one defect, and phono3py's Boltzmann equation, with our own sum over the three lowest branches. HSE06 and PBEsol take part of their force constants from r²SCAN, so the three aren't independent. Scattering by free carriers is left out, and for dopants that give them the measured added resistivity is typically four times r²SCAN's. For other impurities r²SCAN's is typically off by a factor of 1.6, either way. Both missed our pass mark of 1.5. Defects nearly always lower the conductivity, so the tally of signs says little here."], "members": [{"member": "a charge of +2", "r²SCAN": 5.25, "HSE06": 4.88, "PBEsol": 5.41}, {"member": "a charge of 0", "note": "It's rough in r²SCAN, for a reason that its own record gives.", "r²SCAN": 26.1, "HSE06": 20.1, "PBEsol": 19.0}], "agreement": {"all methods": {"on_each_member's_sign": {"agree": 2, "disagree": 0}, "on_each_pair's_order": {"agree": 1, "disagree": 0}}, "HSE06 against r²SCAN": {"on_each_member's_sign": {"agree": 2, "disagree": 0}, "on_each_pair's_order": {"agree": 1, "disagree": 0}, "mean_difference": -3.19, "mean_absolute_difference_as_percent_of_the_mean_size": 20.3, "mean_absolute_difference_in_changes_between_members_as_percent_of_their_mean_size": 27.0}, "PBEsol against r²SCAN": {"on_each_member's_sign": {"agree": 2, "disagree": 0}, "on_each_pair's_order": {"agree": 1, "disagree": 0}, "mean_difference": -3.47, "mean_absolute_difference_as_percent_of_the_mean_size": 23.2, "mean_absolute_difference_in_changes_between_members_as_percent_of_their_mean_size": 34.8}}}, {"quantity": "the fall in the conductivity, as a mean over directions, at 300 K with 1e20 defects per cm³, in per cent", "methods_and_checks": ["Each value is from VASP's force constants in that method, our T-matrix for one defect, and phono3py's Boltzmann equation, with our own sum over the three lowest branches. HSE06 and PBEsol take part of their force constants from r²SCAN, so the three aren't independent. Scattering by free carriers is left out, and for dopants that give them the measured added resistivity is typically four times r²SCAN's. For other impurities r²SCAN's is typically off by a factor of 1.6, either way. Both missed our pass mark of 1.5. Defects nearly always lower the conductivity, so the tally of signs says little here."], "members": [{"member": "a charge of +2", "r²SCAN": 11.5, "HSE06": 11.1, "PBEsol": 11.2}, {"member": "a charge of 0", "note": "It's rough in r²SCAN, for a reason that its own record gives.", "r²SCAN": 39.2, "HSE06": 33.9, "PBEsol": 30.6}], "agreement": {"margin": 1.0, "all methods": {"on_each_member's_sign": {"agree": 2, "disagree": 0}, "on_each_pair's_order": {"agree": 1, "disagree": 0}}, "HSE06 against r²SCAN": {"on_each_member's_sign": {"agree": 2, "disagree": 0}, "on_each_pair's_order": {"agree": 1, "disagree": 0}, "mean_difference": -2.85, "mean_absolute_difference_as_percent_of_the_mean_size": 11.2, "mean_absolute_difference_in_changes_between_members_as_percent_of_their_mean_size": 17.7}, "PBEsol against r²SCAN": {"on_each_member's_sign": {"agree": 2, "disagree": 0}, "on_each_pair's_order": {"agree": 1, "disagree": 0}, "mean_difference": -4.45, "mean_absolute_difference_as_percent_of_the_mean_size": 17.6, "mean_absolute_difference_in_changes_between_members_as_percent_of_their_mean_size": 30.0}}}, {"quantity": "the guest's mean stiffness against being moved alone, as a change in per cent from that of the atom that it replaces", "methods_and_checks": ["Each value is from VASP's force constants in that method, our T-matrix for one defect, and phono3py's Boltzmann equation, with our own sum over the three lowest branches. HSE06 and PBEsol take part of their force constants from r²SCAN, so the three aren't independent. Scattering by free carriers is left out, and for dopants that give them the measured added resistivity is typically four times r²SCAN's. For other impurities r²SCAN's is typically off by a factor of 1.6, either way. Both missed our pass mark of 1.5."], "members": [{"member": "a charge of +2", "r²SCAN": 107.0, "HSE06": 125.0, "PBEsol": 109.0}, {"member": "a charge of 0", "note": "It's rough in r²SCAN, for a reason that its own record gives.", "r²SCAN": -9.0, "HSE06": -8.0, "PBEsol": 2.0}], "agreement": {"margin": 2.0, "all methods": {"on_each_member's_sign": {"agree": 1, "disagree": 0, "too_close_to_tell": 1}, "on_each_pair's_order": {"agree": 1, "disagree": 0}}, "HSE06 against r²SCAN": {"on_each_member's_sign": {"agree": 2, "disagree": 0}, "on_each_pair's_order": {"agree": 1, "disagree": 0}, "mean_difference": 9.5, "mean_absolute_difference_as_percent_of_the_mean_size": 16.4, "mean_absolute_difference_in_changes_between_members_as_percent_of_their_mean_size": 14.7}, "PBEsol against r²SCAN": {"on_each_member's_sign": {"agree": 1, "disagree": 0, "too_close_to_tell": 1}, "on_each_pair's_order": {"agree": 1, "disagree": 0}, "mean_difference": 6.5, "mean_absolute_difference_as_percent_of_the_mean_size": 11.2, "mean_absolute_difference_in_changes_between_members_as_percent_of_their_mean_size": 7.8}}}]}